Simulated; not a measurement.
{"formula": "CaCuSb", "space_group": "P-6m2", "property": "optical response and colour of a metal", "method": {"name": "r²SCAN", "program": "dft", "known_error": "In our tests on 21 metals, its reflectance near 633 nm missed the measured one by 4 percentage points in the median, but by 19 to 28 in copper, TiN and AuAl₂, and in an earlier test by 38 in VN."}, "notes": ["The spectrum is that of independent particles, without local fields or spin–orbit coupling. The free electrons' damping isn't calculated, but taken as 0.1 eV. The transitions between bands are smeared by 0.1 eV, and their lifetimes, which would smooth peaks and dips, are left out.", "A reflectance is a flat surface's at normal incidence, and the colour is that of its mirror reflection in daylight. They and ε are means over polarisations. The film is free-standing and has that mean ε, and the sunlight is AM1.5G. The sphere is far smaller than the wavelength, and a value for a range is a mean over photon energy.", "r²SCAN puts the filled d bands of Cu too high, so any transitions from them begin too low, in a true metal by some tenths of an eV."], "caution": "Some of these results are doubtful; see the notes after them.", "values": {"unscreened_plasma_energy_of_free_electrons_eV": null, "polarisation_of_plasmon_and_onset": "none, as they are those of the mean ε", "lowest_plasmon_eV": null, "interband_onset_eV": null, "reflectance_percent": {"450 nm": 51, "550 nm": 49, "633 nm": 49, "650 nm": 48}, "permittivity_at_633_nm": {"ε1": 22, "ε2": 16}, "interband_ε2": {"0.5 eV": 0.81, "0.75 eV": 0.93, "1 eV": 0.05, "1.25 eV": 4.2, "1.5 eV": 2.6, "2 eV": 17, "3 eV": 10, "5 eV": 6.8}, "colour_CIELAB": {"L*": 76, "a*": -1, "b*": -1, "C*": 1}, "sunlight_absorbed_by_an_opaque_piece_percent": 58, "daylight_through_a_10_nm_film_percent": 19, "width_of_hyperbolic_range_eV": 0.0, "absorption_of_a_small_sphere_in_water_um2_per_um3": {"400 to 700 nm": 12, "700 to 1350 nm": 1.0}, "mean_interband_ε2_from_800_to_2500_nm": 1.7}, "structure": {"cell": {"a": 4.413, "c": 12.551}, "sites": [["Ca", "1a", 0, 0, 0], ["Ca", "2g", 0, 0, 0.3351], ["Cu", "1d", "1/3", "2/3", 0.5], ["Cu", "2i", "2/3", "1/3", 0.1649], ["Sb", "1f", "2/3", "1/3", 0.5], ["Sb", "2h", "1/3", "2/3", 0.1714]], "relaxed_in": "r²SCAN", "starting_structure": "a calculated one from the Alexandria database"}, "ground_state": {"method": "r²SCAN", "program": "dft", "energy_above_hull_meV_per_atom": 18, "magnetic_order": "none"}, "notes_on_the_results": {"notes": ["In this method it is a semimetal, whose few free carriers depend on how the Fermi level is smeared. Their plasma energy comes out about 1.4 eV (1.6 across c and 0.8 along c), which is too rough to count as a value, and the plasmon gets none either.", "Up to 8 eV, the mean ε₂ of the transitions between bands has a local peak of 24 at 2.4 eV. It is already over 1 at 0.3 eV, the lowest energy that is looked at, so no onset is given. But it falls under 1 higher up. Counting only energies below 5 eV, it stays there longest from 0.75 eV, and that stretch ends at 1.14 eV.", "At 633 nm, depending on the polarisation, it reflects 50% across c and 46% along c, a contrast of 4 points.", "Between 0.5 and 5 eV, a small sphere of it in water absorbs with its most prominent peak at 3.67 eV, where its cross-section for each volume is 35 μm² per μm³ and ε is −0.36 + 6.5i for the polarisation that absorbs most. By 5 eV that cross-section has risen further, to 60. The sphere's plasmon needs ε₁ near −3.5 and a small ε₂.", "From 4.16 eV to 5.49 eV, ε₁ is negative for one polarisation and positive for another, and that is the widest of several such stretches. But to count as hyperbolic it has to be larger in size than ε₂ in both, and no such range is 0.05 eV wide. Within that stretch it comes nearest at 5.24 eV, where ε is −2.8 + 6.2i across c and 4.4 + 5.5i along c.", "The remaining notes are on the crystal's structure and ground state.", "The crystal lies 18 meV per atom above another structure of this formula, a measured one (COD 1540131) in space group P6_3/mmc."]}, "run_times": {"this_property": ["r²SCAN single point with independent-particle optics (9 atoms, 400 k-points, 142 bands, k·p interpolation between the k-points): 2.2 min on 4 vCPUs (Intel Xeon)."]}}